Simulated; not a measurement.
{"formula": "Ba6Au3Sb", "space_group": "P2_1/m", "property": "relaxed structure and formation energy", "method": {"name": "r²SCAN", "program": "dft", "known_error": "On alloys and other crystals with few anions or none in our tests, it missed measured formation enthalpies by 0.05 eV per atom and volumes by 1.5% on average. Its competing phases and elements may have used any of our builds. Put on one zero, their energies agreed within 0.13 meV per atom in nine of ten, but about one magnetic run in fifty ended in another state."}, "notes": ["A learned potential took the relaxation's first steps, and DFT finished it. No distortion of lower symmetry was looked for, except any that an order of spins or orbitals brings, so the crystal may be unstable against one.", "The values with spin–orbit coupling rest on a further run, with no atom moved. All the others leave it out.", "The hull is built from a list of measured and predicted phases of these elements, in the same method. Most of those were relaxed by a learned potential and then loosely by DFT, which in a few left the potential's cell as it was.", "In our tests the cohesive energies of 22 transition metals missed by 0.4 eV per atom on average, and a compound carries its elements' errors in proportion.", "The states at the Fermi level are averaged over about 0.1 eV.", "A label such as Ba1 counts that element's sites, in the structure's order.", "The formation energy is relative to bcc Ba, fcc Au and rhombohedral Sb.", "Our list of phases has no other structure of this formula, so none was compared."], "structure": {"cell": {"a": 13.369, "b": 4.833, "c": 13.805, "beta": 107.85}, "sites": [["Ba", "2e", 0.0247, 0.25, 0.3888], ["Ba", "2e", 0.1045, 0.25, 0.9381], ["Ba", "2e", 0.3806, 0.25, 0.5405], ["Ba", "2e", 0.5789, 0.25, 0.9012], ["Ba", "2e", 0.696, 0.25, 0.2424], ["Ba", "2e", 0.7654, 0.25, 0.7291], ["Au", "2e", 0.0628, 0.25, 0.1658], ["Au", "2e", 0.3456, 0.25, 0.9234], ["Au", "2e", 0.816, 0.25, 0.4982], ["Sb", "2e", 0.4497, 0.25, 0.3074]], "relaxed_in": "r²SCAN", "before_relaxation": {"source": "a calculated one from the Alexandria database", "space_group": "P2_1/m", "cell": {"a": 13.528, "b": 4.859, "c": 13.931, "beta": 108.06}, "sites": [["Ba", "2e", 0.0246, 0.25, 0.3877], ["Ba", "2e", 0.1048, 0.25, 0.9377], ["Ba", "2e", 0.3823, 0.25, 0.5412], ["Ba", "2e", 0.5791, 0.25, 0.9008], ["Ba", "2e", 0.6931, 0.25, 0.2413], ["Ba", "2e", 0.7656, 0.25, 0.7273], ["Au", "2e", 0.064, 0.25, 0.1649], ["Au", "2e", 0.346, 0.25, 0.9244], ["Au", "2e", 0.8161, 0.25, 0.4962], ["Sb", "2e", 0.4485, 0.25, 0.3079]]}}, "values": {"formation_energy_eV_per_atom": -0.784, "energy_above_hull_meV_per_atom": 41, "cohesive_energy_eV_per_atom": 3.29, "band_gap_eV": 0.0, "states_at_fermi_level_per_eV_per_atom": 0.59, "unenhanced_sommerfeld_coefficient_mJ_per_K2_per_mol_of_atoms": 1.39, "density_g_per_cm3": 6.01, "volume_Å3_per_atom": 42.45, "magnetic_order": "none", "formation_energy_with_spin_orbit_eV_per_atom": -0.784, "band_gap_with_spin_orbit_eV": 0.0, "states_at_fermi_level_with_spin_orbit_per_eV_per_atom": 0.51, "dimensions_of_bonding": 3, "is_polar": false, "nearest_neighbours_Å": {"Ba–Au": 3.23, "Ba–Sb": 3.53}, "neighbours": {"Ba1": "4 Au (1 at 3.27, 2 at 3.28 and 1 at 3.56 Å) and 3 Ba (2 at 4.12 and 1 at 4.24 Å)", "Ba2": "4 Au (1 at 3.29, 2 at 3.31 and 1 at 3.36 Å)", "Ba3": "2 Au at 3.49 Å, 3 Sb (2 at 3.53 and 1 at 3.61 Å) and 6 Ba (2 at 4.21, 2 at 4.36 and 2 at 4.41 Å)", "Ba4": "3 Au (1 at 3.23 and 2 at 3.35 Å), 2 Sb at 3.69 Å and 1 Ba at 3.94 Å", "Ba5": "3 Au (2 at 3.26 and 1 at 3.40 Å), 1 Sb at 3.67 Å and 5 Ba (2 at 4.21, 1 at 4.24 and 2 at 4.34 Å)", "Ba6": "3 Au (2 at 3.34 and 1 at 3.46 Å), 2 Sb at 3.67 Å and 5 Ba (1 at 3.94, 2 at 4.36 and 2 at 4.38 Å)", "Au1": "6 Ba at 3.27 to 3.36 Å [octahedron, angles 83 to 97°]", "Au2": "6 Ba at 3.23 to 3.35 Å [octahedron, angles 84 to 96°]", "Au3": "7 Ba at 3.28 to 3.56 Å", "Sb": "8 Ba at 3.53 to 3.69 Å"}, "lowest_mixture_of_other_formulas": [{"formula": "Ba3Au2", "space_group": "R-3", "share_of_atoms": 0.667, "formation_energy_eV_per_atom": -0.657, "structure_is_from": "the Materials Project"}, {"formula": "Ba5Sb3", "space_group": "P6_3/mcm", "share_of_atoms": 0.267, "formation_energy_eV_per_atom": -1.255, "structure_is_from": "the Materials Project"}, {"formula": "BaAu", "space_group": "Pnma", "share_of_atoms": 0.067, "formation_energy_eV_per_atom": -0.789, "structure_is_from": "the Materials Project"}], "energy_above_that_mixture_meV_per_atom": 41}, "notes_on_the_results": {"notes": ["The relaxed crystal is itself among the listed phases, one from Alexandria.", "No lower state came from starting with parallel or opposed spins."]}, "run_times": {"relaxation_and_ground_state": ["The learned potential PET-MAD, first guess at the structure, which DFT may not use (20 atoms): 13 s on 4 vCPUs (Intel Xeon).", "r²SCAN single point, 14 runs (20 atoms): from 60 s (48 k-points, light settings) to 9.8 min (48 k-points, spin-polarised, light settings) on 4 vCPUs, summing to 55 min.", "r²SCAN relaxation (20 atoms, 48 k-points, 5 steps): 2.5 min on 4 vCPUs (Intel Xeon Platinum 8375C).", "r²SCAN relaxation (20 atoms, 100 k-points, 2 steps): 26 s on 16 vCPUs (AMD EPYC).", "r²SCAN single point with band energies (20 atoms, 56 k-points, bands at 114 k-points): 55 s on 16 vCPUs (AMD EPYC).", "r²SCAN single point with density of states (20 atoms, 30 k-points, 240-point k-mesh for the density of states): 53 s on 4 vCPUs (AMD EPYC 9R45).", "r²SCAN+SOC single point with density of states (20 atoms, 30 k-points, 240-point k-mesh for the density of states): 7 s on one H100 GPU.", "Together these used 4.3 vCPU-hours and 7 s of an H100."]}}